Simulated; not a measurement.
{"formula": "ZrPdZn2", "space_group": "Cmcm", "property": "electric field gradients and quadrupole couplings", "method": {"name": "r²SCAN", "program": "our DFT code", "known_error": "In our tests on 74 crystals, 83 quadrupole couplings of various elements lay typically 10% from the measured ones, and within 25% four times in five, though small ones can be far off."}, "notes": ["The gradients are for atoms at rest. Vzz is the tensor's principal value of largest size. A coupling is the size of eQVzz/h, for the isotope's tabulated quadrupole moment Q (Stone, IAEA, INDC(NDS)-0833, 2021).", "The gradient at Pd is what is left of large parts that cancel. In our repeats of gradients over 0.3 × 10²¹ V/m² that passed our other checks, our DFT code's and VASP's sizes differed by over a quarter at 3 of 36 sites of Pd and 12 of 55 of Pt."], "caution": "Some of these results are doubtful; see the notes after them.", "values": {"sites": {"Zr": {"Vzz_1e21_V_per_m2": 3.31, "asymmetry": 0.3, "isotope": "91Zr", "quadrupole_coupling_size_MHz": 14.1, "highest_NQR_line_MHz": 4.16}, "Pd": {"Vzz_1e21_V_per_m2": 6.34, "asymmetry": 0.68, "isotope": "105Pd", "quadrupole_coupling_size_MHz": 101, "highest_NQR_line_MHz": 28.2}, "Zn": {"Vzz_1e21_V_per_m2": 2.43, "asymmetry": 0.57, "Vzz_axis": "at 30° to its shortest bond (to Zn)", "isotope": "67Zn", "quadrupole_coupling_size_MHz": 7.16, "highest_NQR_line_MHz": 2.04}}}, "structure": {"cell": {"a": 4.309, "b": 9.379, "c": 6.499}, "sites": [["Zr", "4c", 0, 0.0843, 0.25], ["Pd", "4c", 0, 0.7939, 0.25], ["Zn", "8f", 0, 0.3746, 0.0559]], "relaxed_in": "r²SCAN", "starting_structure": "a guess, made by putting other elements into a known structure and scaling its cell"}, "ground_state": {"method": "r²SCAN", "program": "our DFT code", "energy_above_hull_meV_per_atom": 52, "magnetic_order": "none"}, "notes_on_the_results": {"notes": ["At Zr and Pd, a coarser mesh of k-points may change the gradient by up to a quarter, or by 0.04 × 10²¹ V/m² where it is small."]}, "run_times": {"this_property": ["Our DFT code, r²SCAN single point with electric field gradients, 2 runs (8 atoms): 13 s (3,240 k-points) and 15 s (1,350 k-points) on 16 vCPUs."]}}